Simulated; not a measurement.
{"formula": "Cs2Rb3TlCl6", "space_group": "C2/m", "property": "refractive index and optical absorption", "method": {"name": "r²SCAN+rVV10 by independent particles, moved to HSE06's gap, without excitons, local fields, phonons or spin–orbit coupling", "program": "dft", "known_error": "In our tests on 54 crystals with direct gaps over 1.2 eV, it missed the refractive index measured below the gap by 3% on average, while Abbe numbers were about a quarter too high, and absorption near the edge was often only half the measured."}, "notes": ["If p, d or f levels of Tl form a band edge, spin–orbit coupling mixes them, which can shrink the spread between polarisations.", "The onsets share the error of HSE06's gap. In our tests on ten halides of Tl or Pb, HSE06 without spin–orbit coupling missed the measured gap by 0.3 eV on average, either way.", "In our tests on five halides of Tl or Pb, HSE06's gap with the coupling was 0.4 to 1.0 eV narrower than the measured one.", "Coordinates of k are in the reciprocal axes of the conventional cell.", "The remaining notes are on the crystal's structure and ground state.", "Without spin–orbit coupling, the gap in r²SCAN+rVV10 of a halide of Tl or Pb is typically about 10% too narrow.", "With spin–orbit coupling a gap in r²SCAN+rVV10 is usually too narrow, so it needn't be nearer the real one than the gap without."], "caution": "Some of these results are doubtful; see the notes after them.", "values": {"refractive_index_at_long_wavelengths": 1.64, "electronic_permittivity": 2.69, "refractive_index_at_589_nm": 1.67, "birefringence_at_long_wavelengths": 0.005, "birefringence_at_589_nm": 0.006, "abbe_number": 35, "onset_of_direct_absorption_at_1_per_μm_eV": 5.28, "onset_above_band_gap_eV": 0.06, "onset_of_direct_absorption_at_10_per_μm_eV": 5.65, "direct_absorption_at_589_nm_per_μm": 0, "efficiency_of_an_ideal_solar_cell_0.5_μm_thick_by_direct_absorption_percent": 0.0}, "structure": {"cell": {"a": 20.499, "b": 4.682, "c": 9.428, "beta": 103.76}, "sites": [["Cs", "4i", 0.3349, 0, 0.1694], ["Rb", "2a", 0, 0, 0], ["Rb", "4i", 0.3327, 0, 0.6639], ["Tl", "2c", 0, 0, 0.5], ["Cl", "4i", 0.1628, 0, 0.094], ["Cl", "4i", 0.164, 0, 0.5703], ["Cl", "4i", 0.4954, 0, 0.7425]], "relaxed_in": "r²SCAN+rVV10", "starting_structure": "a calculated one from the Alexandria database"}, "ground_state": {"method": "r²SCAN+rVV10", "program": "dft", "energy_above_hull_meV_per_atom": 30, "magnetic_order": "none"}, "notes_on_the_results": {"notes": ["Every transition is moved up by 0.66 eV, which makes the least direct gap 5.28 eV, as in HSE06. The band gap in HSE06 is 5.22 eV, and without phonons nothing is absorbed between the two.", "The transition across r²SCAN+rVV10's least direct gap, at the zone-boundary point k = (0, 0, 0.5), is allowed: its Kane energy 2|p|²/m is 1.36 eV, as a mean over polarisations.", "Some polarisation reaches 1 per μm at 5.28 eV, and at 5.64 eV all of them do, a spread of 0.36 eV. The first polarisation lies nearly perpendicular to the ab plane and the last at 15° from a, 70° apart.", "Up to 12 eV, the mean ε₂, smoothed by 0.1 eV, has peaks of 2.9 at 6.7 eV, 2.4 at 9.2 eV and 2.9 at 10.6 eV.", "Spin–orbit coupling, which is left out, narrows the least direct gap by 0.29 eV, and may move the onsets by as much."]}, "run_times": {"this_property": ["HSE06 single point with band energies (12 atoms, 15 k-points, bands at 10 k-points): 11 s on 16 vCPUs (AMD EPYC).", "r²SCAN+rVV10 single point with independent-particle optics (12 atoms, 36 k-points, 125 bands, k·p interpolation between the k-points): 41 s on 4 vCPUs (Intel Xeon).", "r²SCAN+rVV10 single point with independent-particle optics (12 atoms, 36 k-points, 1 k-point for the optics, 40 empty bands): 36 s on 4 vCPUs (Intel Xeon).", "Together these used 8.1 vCPU-minutes."]}}